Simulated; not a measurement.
{"material": "amorphous La₀.₈Dy₀.₂O₁.₅ on 4H-SiC", "family": "amorphous insulators on GaN and silicon carbide", "design": {"channel": "4H-SiC", "host": "La", "guest": "Dy", "share": 0.2, "nitrogen": 0}, "what": "one periodic stack of amorphous La₀.₈Dy₀.₂O₁.₅ and 4H-SiC(0001), with two interfaces", "formula": "Dy7La27C120H24O63Si120", "method": "Quenched from the melt with the learned potential PET-MAD, and partly relaxed in r²SCAN (our DFT code) with the channel's inner planes held. The barriers use this stack's line-up, HSE06 edges for the channel, and dielectric-dependent PBE0 edges for the vibrating glass. The channel is two mirrored halves, whose backs are capped with hydrogen and face each other across a gap.", "check_against_measurements": {"summary": "Barriers for holes were compared with 18 photoemission values from three groups, mostly of simple oxides on GaN. A change of insulator within one group's values was 0.63 eV off, against 1.03 eV for predicting no change, but among the metal oxides alone it was hardly better than predicting no change. Barriers for electrons failed the same check (1.6 eV off, no better than no change), and oxynitrides, the interface's own dipole and the other properties are unchecked.", "properties": {"barrier for holes": {"bar": "missed, with an error in a change of 0.63 eV, where 0.5 was allowed and predicting no change gives 1.03", "least_change_taken_as_resolved": "0.65 eV"}}, "failed": {"barrier for electrons": "an error in a change of 1.63 eV, against a bar of 0.50 and 1.60 for predicting no change"}}, "known_limit": "Against 12 measured cases on GaN and SiC, ten of this method's conduction edges were within about 0.8 eV, as often high as low. MgO's was about 3 eV too low, and that of an oxide of Al and Ti 1.5 eV too high. So a change in the barrier for electrons between insulators was no better than predicting none. Where our DFT code holds a lanthanide's 4f shell in the core, it uses pslibrary's PAW files with an added f projector. That projector was set by agreement with VASP, so a repeat in VASP isn't wholly independent.", "caveats": ["The learned potential treated Dy as Y. DFT has Dy with its 4f shell in the core, so the edges leave out any 4f levels.", "By our own rule, a cell is partly crystallised if its cations' strongest Bragg peak is over half a perfect crystal's. Glassy ones have 0.15 to 0.4 of it, and some lie between.", "The hybrid's gaps of these glasses can miss those of real films by about 2 eV either way. Silica's is 9.9 eV against a measured 8.9 (Afanas'ev and Stesmans, 2000), and MgO's barriers on GaN are 2.3 eV for holes and 0.1 for electrons, against a measured 1.2 and 2.8 (Supardan and colleagues, 2019)."], "caution": "Some of these results are doubtful; see the notes after them.", "quench_ps": 13.8, "partly_crystallised": false, "strongest_bragg_peak_of_the_cations": 0.445, "barriers_ev": {"electrons": 0.489, "holes": 1.361}, "r2scan_gap_at_one_k_point_ev": 1.608, "largest_force_left_ev_angstrom": 0.058, "structure_from_learned_potential": {"lattice_angstrom": [[9.228, 5.328, 0.0], [-9.228, 5.328, 0.0], [0.0, 0.0, 46.583]], "sites_fractional": [["Si", 0.0033, 0.5069, 0.589], ["Si", 0.1677, 0.8385, 0.5888], ["Si", 1.0, 0.0066, 0.5883], ["Si", 0.1676, 0.3369, 0.5886], ["Si", 0.337, 0.6731, 0.5906], ["Si", 0.3342, 0.1708, 0.5902], ["Si", 0.5008, 0.5016, 0.5904], ["Si", 0.6687, 0.8334, 0.5891], ["Si", 0.5031, 0.0056, 0.5874], ["Si", 0.6732, 0.3384, 0.5889], ["Si", 0.8395, 0.6729, 0.5891], ["Si", 0.8323, 0.1676, 0.5846], ["C", 0.1704, 0.6716, 0.5754], ["C", 0.3346, 0.0047, 0.5752], ["C", 0.1692, 0.1714, 0.575], ["C", 0.3353, 0.5046, 0.5761], ["C", 0.5026, 0.8362, 0.5753], ["C", 0.5023, 0.3359, 0.5761], ["C", 0.6681, 0.6669, 0.5756], ["C", 0.8321, 0.0002, 0.5741], ["C", 0.6681, 0.1711, 0.5735], ["C", 0.8374, 0.5052, 0.5749], ["C", 0.0026, 0.8396, 0.5747], ["C", 0.0014, 0.3377, 0.5748], ["Si", 0.1675, 0.6676, 0.5348], ["Si", 0.3331, 0.0009, 0.5346], ["Si", 0.1676, 0.1675, 0.5346], ["Si", 0.334, 0.5011, 0.535], ["Si", 0.5, 0.8331, 0.5347], ["Si", 0.5002, 0.3338, 0.5351], ["Si", 0.6666, 0.6662, 0.5349], ["Si", 0.8327, 0.9995, 0.5338], ["Si", 0.6668, 0.1674, 0.5336], ["Si", 0.834, 0.5011, 0.5346], ["Si", 0.0004, 0.8343, 0.5345], ["Si", 0.0, 0.334, 0.5341], ["C", 0.1667, 0.5, 0.5208], ["C", 0.3333, 0.8333, 0.5208], ["C", 0.1667, 1.0, 0.5208], ["C", 0.3333, 0.3333, 0.5208], ["C", 0.5, 0.6667, 0.5208], ["C", 0.5, 0.1667, 0.5208], ["C", 0.6667, 0.5, 0.5208], ["C", 0.8333, 0.8333, 0.5208], ["C", 0.6667, 1.0, 0.5208], ["C", 0.8333, 0.3333, 0.5208], ["C", 0.0, 0.6667, 0.5208], ["C", 0.0, 0.1667, 0.5208], ["Si", 0.1667, 0.5, 0.4802], ["Si", 0.3333, 0.8333, 0.4802], ["Si", 0.1667, 1.0, 0.4802], ["Si", 0.3333, 0.3333, 0.4802], ["Si", 0.5, 0.6667, 0.4802], ["Si", 0.5, 0.1667, 0.4802], ["Si", 0.6667, 0.5, 0.4802], ["Si", 0.8333, 0.8333, 0.4802], ["Si", 0.6667, 1.0, 0.4802], ["Si", 0.8333, 0.3333, 0.4802], ["Si", 0.0, 0.6667, 0.4802], ["Si", 0.0, 0.1667, 0.4802], ["C", 0.1667, 0.6667, 0.4666], ["C", 0.3333, 0.0, 0.4666], ["C", 0.1667, 0.1667, 0.4666], ["C", 0.3333, 0.5, 0.4666], ["C", 0.5, 0.8333, 0.4666], ["C", 0.5, 0.3333, 0.4666], ["C", 0.6667, 0.6667, 0.4666], ["C", 0.8333, 0.0, 0.4666], ["C", 0.6667, 0.1667, 0.4666], ["C", 0.8333, 0.5, 0.4666], ["C", 0.0, 0.8333, 0.4666], ["C", 0.0, 0.3333, 0.4666], ["Si", 0.1667, 0.6667, 0.4261], ["Si", 0.3333, 0.0, 0.4261], ["Si", 0.1667, 0.1667, 0.4261], ["Si", 0.3333, 0.5, 0.4261], ["Si", 0.5, 0.8333, 0.4261], ["Si", 0.5, 0.3333, 0.4261], ["Si", 0.6667, 0.6667, 0.4261], ["Si", 0.8333, 0.0, 0.4261], ["Si", 0.6667, 0.1667, 0.4261], ["Si", 0.8333, 0.5, 0.4261], ["Si", 0.0, 0.8333, 0.4261], ["Si", 0.0, 0.3333, 0.4261], ["C", 1.0, 0.5, 0.4127], ["C", 0.1667, 0.8333, 0.4127], ["C", 0.0, 0.0, 0.4127], ["C", 0.1667, 0.3333, 0.4127], ["C", 0.3333, 0.6667, 0.4127], ["C", 0.3333, 0.1667, 0.4127], ["C", 0.5, 0.5, 0.4127], ["C", 0.6667, 0.8333, 0.4127], ["C", 0.5, 1.0, 0.4127], ["C", 0.6667, 0.3333, 0.4127], ["C", 0.8333, 0.6667, 0.4127], ["C", 0.8333, 0.1667, 0.4127], ["Si", 1.0, 0.5, 0.3721], ["Si", 0.1667, 0.8333, 0.3721], ["Si", 0.0, 0.0, 0.3721], ["Si", 0.1667, 0.3333, 0.3721], ["Si", 0.3333, 0.6667, 0.3721], ["Si", 0.3333, 0.1667, 0.3721], ["Si", 0.5, 0.5, 0.3721], ["Si", 0.6667, 0.8333, 0.3721], ["Si", 0.5, 1.0, 0.3721], ["Si", 0.6667, 0.3333, 0.3721], ["Si", 0.8333, 0.6667, 0.3721], ["Si", 0.8333, 0.1667, 0.3721], ["C", 0.1667, 0.6667, 0.3585], ["C", 0.3333, 0.0, 0.3585], ["C", 0.1667, 0.1667, 0.3585], ["C", 0.3333, 0.5, 0.3585], ["C", 0.5, 0.8333, 0.3585], ["C", 0.5, 0.3333, 0.3585], ["C", 0.6667, 0.6667, 0.3585], ["C", 0.8333, 0.0, 0.3585], ["C", 0.6667, 0.1667, 0.3585], ["C", 0.8333, 0.5, 0.3585], ["C", 0.0, 0.8333, 0.3585], ["C", 0.0, 0.3333, 0.3585], ["H", 0.1667, 0.6667, 0.3356], ["H", 0.3333, 0.0, 0.3356], ["H", 0.1667, 0.1667, 0.3356], ["H", 0.3333, 0.5, 0.3356], ["H", 0.5, 0.8333, 0.3356], ["H", 0.5, 0.3333, 0.3356], ["H", 0.6667, 0.6667, 0.3356], ["H", 0.8333, 0.0, 0.3356], ["H", 0.6667, 0.1667, 0.3356], ["H", 0.8333, 0.5, 0.3356], ["H", 0.0, 0.8333, 0.3356], ["H", 0.0, 0.3333, 0.3356], ["Si", 0.0041, 0.4983, 0.9995], ["Si", 0.1647, 0.831, 0.0001], ["Si", 0.9984, 0.001, 0.0069], ["Si", 0.164, 0.3281, 0.0001], ["Si", 0.3339, 0.6672, 0.9988], ["Si", 0.3271, 0.1598, 0.9997], ["Si", 0.4981, 0.498, 0.9987], ["Si", 0.6656, 0.8348, 0.9998], ["Si", 0.5002, 0.0005, 0.9989], ["Si", 0.6674, 0.334, 0.9977], ["Si", 0.8316, 0.6693, 0.9975], ["Si", 0.8361, 0.1686, 1.0], ["C", 0.1676, 0.6666, 0.0134], ["C", 0.3321, 0.9973, 0.0134], ["C", 0.1675, 0.1665, 0.0153], ["C", 0.332, 0.4987, 0.0127], ["C", 0.4992, 0.8337, 0.0132], ["C", 0.4977, 0.3301, 0.0121], ["C", 0.6656, 0.6661, 0.0125], ["C", 0.8303, 0.9998, 0.0147], ["C", 0.6672, 0.168, 0.0126], ["C", 0.8346, 0.5023, 0.0115], ["C", 0.9977, 0.831, 0.0138], ["C", 0.001, 0.3326, 0.0142], ["Si", 0.1672, 0.6667, 0.0538], ["Si", 0.3336, 0.9995, 0.0538], ["Si", 0.1673, 0.1671, 0.0552], ["Si", 0.3332, 0.5002, 0.0535], ["Si", 0.4995, 0.8332, 0.0537], ["Si", 0.4998, 0.3327, 0.0532], ["Si", 0.6663, 0.6661, 0.0534], ["Si", 0.8325, 0.0, 0.0549], ["Si", 0.6666, 0.1673, 0.0534], ["Si", 0.8332, 0.5004, 0.053], ["Si", 0.9993, 0.8322, 0.0545], ["Si", 0.0002, 0.3336, 0.0542], ["C", 0.1667, 0.5, 0.0674], ["C", 0.3333, 0.8333, 0.0674], ["C", 0.1667, 1.0, 0.0674], ["C", 0.3333, 0.3333, 0.0674], ["C", 0.5, 0.6667, 0.0674], ["C", 0.5, 0.1667, 0.0674], ["C", 0.6667, 0.5, 0.0674], ["C", 0.8333, 0.8333, 0.0674], ["C", 0.6667, 1.0, 0.0674], ["C", 0.8333, 0.3333, 0.0674], ["C", 0.0, 0.6667, 0.0674], ["C", 0.0, 0.1667, 0.0674], ["Si", 0.1667, 0.5, 0.1081], ["Si", 0.3333, 0.8333, 0.1081], ["Si", 0.1667, 1.0, 0.1081], ["Si", 0.3333, 0.3333, 0.1081], ["Si", 0.5, 0.6667, 0.1081], ["Si", 0.5, 0.1667, 0.1081], ["Si", 0.6667, 0.5, 0.1081], ["Si", 0.8333, 0.8333, 0.1081], ["Si", 0.6667, 1.0, 0.1081], ["Si", 0.8333, 0.3333, 0.1081], ["Si", 0.0, 0.6667, 0.1081], ["Si", 0.0, 0.1667, 0.1081], ["C", 0.1667, 0.6667, 0.1216], ["C", 0.3333, 0.0, 0.1216], ["C", 0.1667, 0.1667, 0.1216], ["C", 0.3333, 0.5, 0.1216], ["C", 0.5, 0.8333, 0.1216], ["C", 0.5, 0.3333, 0.1216], ["C", 0.6667, 0.6667, 0.1216], ["C", 0.8333, 0.0, 0.1216], ["C", 0.6667, 0.1667, 0.1216], ["C", 0.8333, 0.5, 0.1216], ["C", 0.0, 0.8333, 0.1216], ["C", 0.0, 0.3333, 0.1216], ["Si", 0.1667, 0.6667, 0.1622], ["Si", 0.3333, 0.0, 0.1622], ["Si", 0.1667, 0.1667, 0.1622], ["Si", 0.3333, 0.5, 0.1622], ["Si", 0.5, 0.8333, 0.1622], ["Si", 0.5, 0.3333, 0.1622], ["Si", 0.6667, 0.6667, 0.1622], ["Si", 0.8333, 0.0, 0.1622], ["Si", 0.6667, 0.1667, 0.1622], ["Si", 0.8333, 0.5, 0.1622], ["Si", 0.0, 0.8333, 0.1622], ["Si", 0.0, 0.3333, 0.1622], ["C", 1.0, 0.5, 0.1755], ["C", 0.1667, 0.8333, 0.1755], ["C", 0.0, 0.0, 0.1755], ["C", 0.1667, 0.3333, 0.1755], ["C", 0.3333, 0.6667, 0.1755], ["C", 0.3333, 0.1667, 0.1755], ["C", 0.5, 0.5, 0.1755], ["C", 0.6667, 0.8333, 0.1755], ["C", 0.5, 1.0, 0.1755], ["C", 0.6667, 0.3333, 0.1755], ["C", 0.8333, 0.6667, 0.1755], ["C", 0.8333, 0.1667, 0.1755], ["Si", 1.0, 0.5, 0.2162], ["Si", 0.1667, 0.8333, 0.2162], ["Si", 0.0, 0.0, 0.2162], ["Si", 0.1667, 0.3333, 0.2162], ["Si", 0.3333, 0.6667, 0.2162], ["Si", 0.3333, 0.1667, 0.2162], ["Si", 0.5, 0.5, 0.2162], ["Si", 0.6667, 0.8333, 0.2162], ["Si", 0.5, 1.0, 0.2162], ["Si", 0.6667, 0.3333, 0.2162], ["Si", 0.8333, 0.6667, 0.2162], ["Si", 0.8333, 0.1667, 0.2162], ["C", 0.1667, 0.6667, 0.2297], ["C", 0.3333, 0.0, 0.2297], ["C", 0.1667, 0.1667, 0.2297], ["C", 0.3333, 0.5, 0.2297], ["C", 0.5, 0.8333, 0.2297], ["C", 0.5, 0.3333, 0.2297], ["C", 0.6667, 0.6667, 0.2297], ["C", 0.8333, 0.0, 0.2297], ["C", 0.6667, 0.1667, 0.2297], ["C", 0.8333, 0.5, 0.2297], ["C", 0.0, 0.8333, 0.2297], ["C", 0.0, 0.3333, 0.2297], ["H", 0.1667, 0.6667, 0.2527], ["H", 0.3333, 0.0, 0.2527], ["H", 0.1667, 0.1667, 0.2527], ["H", 0.3333, 0.5, 0.2527], ["H", 0.5, 0.8333, 0.2527], ["H", 0.5, 0.3333, 0.2527], ["H", 0.6667, 0.6667, 0.2527], ["H", 0.8333, 0.0, 0.2527], ["H", 0.6667, 0.1667, 0.2527], ["H", 0.8333, 0.5, 0.2527], ["H", 0.0, 0.8333, 0.2527], ["H", 0.0, 0.3333, 0.2527], ["La", 0.6176, 0.6876, 0.9288], ["O", 0.4228, 0.2145, 0.7466], ["O", 0.2508, 0.7864, 0.8493], ["O", 0.4219, 0.6513, 0.7808], ["La", 0.3049, 0.348, 0.6611], ["O", 0.0761, 0.0236, 0.8471], ["La", 0.8806, 0.5089, 0.9296], ["O", 0.6624, 0.2555, 0.7883], ["O", 0.6697, 0.3409, 0.9625], ["La", 0.295, 0.8095, 0.7926], ["O", 0.1582, 0.305, 0.9658], ["O", 0.6334, 0.4177, 0.6806], ["O", 0.3448, 0.6889, 0.626], ["O", 0.7151, 0.1076, 0.6728], ["O", 0.2858, 0.0142, 0.808], ["O", 0.1436, 0.9562, 0.7485], ["La", 0.9407, 0.286, 0.6495], ["La", 0.6052, 0.4187, 0.728], ["O", 0.4945, 0.4969, 0.6257], ["La", 0.4409, 0.6499, 0.7287], ["O", 0.0982, 0.563, 0.8021], ["O", 0.5999, 0.7933, 0.69], ["O", 0.8588, 0.5253, 0.7452], ["O", 0.2938, 0.5171, 0.8435], ["Dy", 0.4483, 0.241, 0.7954], ["O", 0.2402, 0.2561, 0.7877], ["O", 0.0405, 0.1737, 0.6812], ["O", 0.2934, 0.1378, 0.6863], ["La", 0.8332, 0.5007, 0.7966], ["La", 0.8568, 0.9592, 0.8633], ["La", 0.5301, 0.1885, 0.6572], ["O", 0.1574, 0.3366, 0.6235], ["O", 0.4983, 0.4977, 0.9636], ["O", 0.6468, 0.7301, 0.852], ["O", 0.1229, 0.6028, 0.9056], ["O", 0.6683, 0.4518, 0.8972], ["La", 0.6605, 0.7339, 0.7957], ["Dy", 0.1697, 0.6843, 0.655], ["O", 0.5162, 0.0216, 0.6218], ["La", 0.2743, 0.0175, 0.8606], ["O", 0.8529, 0.6832, 0.6237], ["La", 0.9183, 0.7805, 0.7339], ["La", 0.0579, 0.0084, 0.7953], ["O", 0.3303, 0.1734, 0.6256], ["O", 0.2887, 0.7568, 0.7421], ["O", 0.1674, 0.9526, 0.9091], ["La", 0.0916, 0.5359, 0.8554], ["O", 0.5922, 0.4871, 0.808], ["La", 0.069, 0.5443, 0.7253], ["Dy", 0.2357, 0.4577, 0.7934], ["O", 0.9258, 0.0205, 0.7402], ["La", 0.6962, 0.6473, 0.658], ["O", 0.0868, 0.7495, 0.6971], ["La", 0.2132, 0.4737, 0.9323], ["Dy", 0.6749, 0.2635, 0.8738], ["La", 0.029, 0.957, 0.9433], ["La", 0.495, 0.4718, 0.8583], ["Dy", 0.7213, 0.1197, 0.8143], ["O", 0.3338, 0.6689, 0.9636], ["O", 0.4984, 0.0014, 0.9639], ["O", 0.8923, 0.7524, 0.7897], ["O", 0.6737, 0.8486, 0.9652], ["O", 0.8453, 0.1621, 0.9658], ["O", 0.1093, 0.483, 0.6798], ["O", 0.5014, 0.8079, 0.9095], ["O", 0.8394, 0.6907, 0.9621], ["O", 0.6524, 0.6549, 0.745], ["La", 0.4674, 0.289, 0.9313], ["O", 0.9922, 0.021, 0.6225], ["O", 0.8814, 0.8435, 0.6858], ["La", 0.3154, 0.9613, 0.7179], ["O", 0.2996, 0.1402, 0.9652], ["O", 0.6864, 0.3335, 0.6233], ["O", 0.8354, 0.299, 0.9073], ["O", 0.4911, 0.1005, 0.9036], ["O", 0.178, 0.4255, 0.7471], ["La", 0.6975, 0.0614, 0.929], ["O", 0.3973, 0.4502, 0.9064], ["O", 0.1634, 0.8397, 0.6237], ["O", 0.0194, 0.4935, 0.965], ["O", 0.8358, 0.9192, 0.9133], ["O", 0.4757, 0.2467, 0.8482], ["O", 0.8386, 0.001, 0.8118], ["O", 0.012, 0.5088, 0.6239], ["O", 0.6712, 0.8276, 0.6239], ["Dy", 0.8238, 0.0037, 0.6993], ["O", 0.8452, 0.3624, 0.839], ["La", 0.191, 0.2154, 0.7319], ["La", 0.3134, 0.8574, 0.9292], ["La", 0.4789, 0.8141, 0.8593], ["O", 0.1489, 0.8299, 0.9653], ["O", 0.5249, 0.9118, 0.8119], ["O", 0.6911, 0.0576, 0.8614], ["Dy", 0.5391, 0.8781, 0.6528], ["La", 0.0933, 0.9636, 0.6578], ["O", 0.3927, 0.4347, 0.7081], ["O", 0.3644, 0.8889, 0.6742]]}, "structure_after_r2scan": {"lattice_angstrom": [[9.228, 5.328, 0.0], [-9.228, 5.328, 0.0], [0.0, 0.0, 46.583]], "sites_fractional": [["Si", 0.0015, 0.5056, 0.5893], ["Si", 0.1667, 0.8366, 0.5888], ["Si", 0.0009, 0.0061, 0.5883], ["Si", 0.1695, 0.3346, 0.589], ["Si", 0.3349, 0.6705, 0.5904], ["Si", 0.3348, 0.1687, 0.5898], ["Si", 0.5002, 0.5002, 0.5898], ["Si", 0.6663, 0.8302, 0.5888], ["Si", 0.5011, 0.0012, 0.587], ["Si", 0.6727, 0.3375, 0.589], ["Si", 0.8389, 0.6716, 0.589], ["Si", 0.8312, 0.1656, 0.5791], ["C", 0.1685, 0.6693, 0.5755], ["C", 0.3342, 0.0024, 0.5751], ["C", 0.1695, 0.17, 0.575], ["C", 0.3341, 0.5029, 0.576], ["C", 0.5012, 0.8336, 0.575], ["C", 0.5025, 0.3346, 0.576], ["C", 0.6678, 0.6658, 0.5754], ["C", 0.8314, 0.9986, 0.5741], ["C", 0.6667, 0.1691, 0.5734], ["C", 0.8365, 0.5037, 0.575], ["C", 0.0018, 0.8388, 0.5748], ["C", 0.0006, 0.3349, 0.5756], ["Si", 0.167, 0.6675, 0.5349], ["Si", 0.3327, 0.0001, 0.5346], ["Si", 0.1682, 0.1672, 0.5346], ["Si", 0.334, 0.5007, 0.5351], ["Si", 0.4992, 0.8321, 0.5346], ["Si", 0.5004, 0.3339, 0.5351], ["Si", 0.6663, 0.6657, 0.5349], ["Si", 0.8325, 0.9985, 0.5332], ["Si", 0.6658, 0.167, 0.5329], ["Si", 0.8338, 0.5014, 0.5347], ["Si", 0.0007, 0.8343, 0.5346], ["Si", 0.0007, 0.3342, 0.5336], ["C", 0.1667, 0.5, 0.5208], ["C", 0.3333, 0.8333, 0.5208], ["C", 0.1667, 1.0, 0.5208], ["C", 0.3333, 0.3333, 0.5208], ["C", 0.5, 0.6667, 0.5208], ["C", 0.5, 0.1667, 0.5208], ["C", 0.6667, 0.5, 0.5208], ["C", 0.8333, 0.8333, 0.5208], ["C", 0.6667, 1.0, 0.5208], ["C", 0.8333, 0.3333, 0.5208], ["C", 0.0, 0.6667, 0.5208], ["C", 0.0, 0.1667, 0.5208], ["Si", 0.1667, 0.5, 0.4802], ["Si", 0.3333, 0.8333, 0.4802], ["Si", 0.1667, 1.0, 0.4802], ["Si", 0.3333, 0.3333, 0.4802], ["Si", 0.5, 0.6667, 0.4802], ["Si", 0.5, 0.1667, 0.4802], ["Si", 0.6667, 0.5, 0.4802], ["Si", 0.8333, 0.8333, 0.4802], ["Si", 0.6667, 1.0, 0.4802], ["Si", 0.8333, 0.3333, 0.4802], ["Si", 0.0, 0.6667, 0.4802], ["Si", 0.0, 0.1667, 0.4802], ["C", 0.1667, 0.6667, 0.4666], ["C", 0.3333, 0.0, 0.4666], ["C", 0.1667, 0.1667, 0.4666], ["C", 0.3333, 0.5, 0.4666], ["C", 0.5, 0.8333, 0.4666], ["C", 0.5, 0.3333, 0.4666], ["C", 0.6667, 0.6667, 0.4666], ["C", 0.8333, 0.0, 0.4666], ["C", 0.6667, 0.1667, 0.4666], ["C", 0.8333, 0.5, 0.4666], ["C", 0.0, 0.8333, 0.4666], ["C", 0.0, 0.3333, 0.4666], ["Si", 0.1667, 0.6667, 0.4261], ["Si", 0.3333, 0.0, 0.4261], ["Si", 0.1667, 0.1667, 0.4261], ["Si", 0.3333, 0.5, 0.4261], ["Si", 0.5, 0.8333, 0.4261], ["Si", 0.5, 0.3333, 0.4261], ["Si", 0.6667, 0.6667, 0.4261], ["Si", 0.8333, 0.0, 0.4261], ["Si", 0.6667, 0.1667, 0.4261], ["Si", 0.8333, 0.5, 0.4261], ["Si", 0.0, 0.8333, 0.4261], ["Si", 0.0, 0.3333, 0.4261], ["C", 1.0, 0.5, 0.4127], ["C", 0.1667, 0.8333, 0.4127], ["C", 0.0, 0.0, 0.4127], ["C", 0.1667, 0.3333, 0.4127], ["C", 0.3333, 0.6667, 0.4127], ["C", 0.3333, 0.1667, 0.4127], ["C", 0.5, 0.5, 0.4127], ["C", 0.6667, 0.8333, 0.4127], ["C", 0.5, 1.0, 0.4127], ["C", 0.6667, 0.3333, 0.4127], ["C", 0.8333, 0.6667, 0.4127], ["C", 0.8333, 0.1667, 0.4127], ["Si", 1.0, 0.5, 0.3721], ["Si", 0.1667, 0.8333, 0.3721], ["Si", 0.0, 0.0, 0.3721], ["Si", 0.1667, 0.3333, 0.3721], ["Si", 0.3333, 0.6667, 0.3721], ["Si", 0.3333, 0.1667, 0.3721], ["Si", 0.5, 0.5, 0.3721], ["Si", 0.6667, 0.8333, 0.3721], ["Si", 0.5, 1.0, 0.3721], ["Si", 0.6667, 0.3333, 0.3721], ["Si", 0.8333, 0.6667, 0.3721], ["Si", 0.8333, 0.1667, 0.3721], ["C", 0.1667, 0.6667, 0.3585], ["C", 0.3333, 0.0, 0.3585], ["C", 0.1667, 0.1667, 0.3585], ["C", 0.3333, 0.5, 0.3585], ["C", 0.5, 0.8333, 0.3585], ["C", 0.5, 0.3333, 0.3585], ["C", 0.6667, 0.6667, 0.3585], ["C", 0.8333, 0.0, 0.3585], ["C", 0.6667, 0.1667, 0.3585], ["C", 0.8333, 0.5, 0.3585], ["C", 0.0, 0.8333, 0.3585], ["C", 0.0, 0.3333, 0.3585], ["H", 0.1667, 0.6667, 0.3356], ["H", 0.3333, 0.0, 0.3356], ["H", 0.1667, 0.1667, 0.3356], ["H", 0.3333, 0.5, 0.3356], ["H", 0.5, 0.8333, 0.3356], ["H", 0.5, 0.3333, 0.3356], ["H", 0.6667, 0.6667, 0.3356], ["H", 0.8333, 0.0, 0.3356], ["H", 0.6667, 0.1667, 0.3356], ["H", 0.8333, 0.5, 0.3356], ["H", 0.0, 0.8333, 0.3356], ["H", 0.0, 0.3333, 0.3356], ["Si", 0.0038, 0.4968, 0.9997], ["Si", 0.1659, 0.8299, 0.0002], ["Si", 0.9966, 0.9989, 0.0106], ["Si", 0.161, 0.3256, 0.9999], ["Si", 0.3326, 0.6663, 0.9993], ["Si", 0.328, 0.1583, 0.9999], ["Si", 0.4957, 0.4958, 0.9984], ["Si", 0.6635, 0.831, 0.9996], ["Si", 0.4999, 0.9984, 0.9989], ["Si", 0.6665, 0.332, 0.9978], ["Si", 0.8296, 0.6657, 0.9972], ["Si", 0.8348, 0.1678, 0.0], ["C", 0.1664, 0.6655, 0.0137], ["C", 0.3324, 0.9961, 0.0135], ["C", 0.1661, 0.164, 0.015], ["C", 0.3299, 0.4964, 0.0125], ["C", 0.4992, 0.8322, 0.0133], ["C", 0.497, 0.3292, 0.012], ["C", 0.6642, 0.6635, 0.0124], ["C", 0.8294, 0.9979, 0.0144], ["C", 0.6662, 0.1663, 0.0127], ["C", 0.8341, 0.5006, 0.0115], ["C", 0.997, 0.8304, 0.0131], ["C", 0.9995, 0.3307, 0.0143], ["Si", 0.1673, 0.6666, 0.0538], ["Si", 0.3341, 0.9992, 0.0538], ["Si", 0.1676, 0.1675, 0.0555], ["Si", 0.3326, 0.4998, 0.0533], ["Si", 0.4994, 0.8327, 0.0536], ["Si", 0.4999, 0.3325, 0.0531], ["Si", 0.6655, 0.6651, 0.0532], ["Si", 0.8315, 0.9997, 0.0553], ["Si", 0.6665, 0.1672, 0.0533], ["Si", 0.8328, 0.4998, 0.0529], ["Si", 0.9992, 0.8316, 0.0549], ["Si", 1.0, 0.3336, 0.0541], ["C", 0.1667, 0.5, 0.0674], ["C", 0.3333, 0.8333, 0.0674], ["C", 0.1667, 1.0, 0.0674], ["C", 0.3333, 0.3333, 0.0674], ["C", 0.5, 0.6667, 0.0674], ["C", 0.5, 0.1667, 0.0674], ["C", 0.6667, 0.5, 0.0674], ["C", 0.8333, 0.8333, 0.0674], ["C", 0.6667, 1.0, 0.0674], ["C", 0.8333, 0.3333, 0.0674], ["C", 0.0, 0.6667, 0.0674], ["C", 0.0, 0.1667, 0.0674], ["Si", 0.1667, 0.5, 0.1081], ["Si", 0.3333, 0.8333, 0.1081], ["Si", 0.1667, 1.0, 0.1081], ["Si", 0.3333, 0.3333, 0.1081], ["Si", 0.5, 0.6667, 0.1081], ["Si", 0.5, 0.1667, 0.1081], ["Si", 0.6667, 0.5, 0.1081], ["Si", 0.8333, 0.8333, 0.1081], ["Si", 0.6667, 1.0, 0.1081], ["Si", 0.8333, 0.3333, 0.1081], ["Si", 0.0, 0.6667, 0.1081], ["Si", 0.0, 0.1667, 0.1081], ["C", 0.1667, 0.6667, 0.1216], ["C", 0.3333, 0.0, 0.1216], ["C", 0.1667, 0.1667, 0.1216], ["C", 0.3333, 0.5, 0.1216], ["C", 0.5, 0.8333, 0.1216], ["C", 0.5, 0.3333, 0.1216], ["C", 0.6667, 0.6667, 0.1216], ["C", 0.8333, 0.0, 0.1216], ["C", 0.6667, 0.1667, 0.1216], ["C", 0.8333, 0.5, 0.1216], ["C", 0.0, 0.8333, 0.1216], ["C", 0.0, 0.3333, 0.1216], ["Si", 0.1667, 0.6667, 0.1622], ["Si", 0.3333, 0.0, 0.1622], ["Si", 0.1667, 0.1667, 0.1622], ["Si", 0.3333, 0.5, 0.1622], ["Si", 0.5, 0.8333, 0.1622], ["Si", 0.5, 0.3333, 0.1622], ["Si", 0.6667, 0.6667, 0.1622], ["Si", 0.8333, 0.0, 0.1622], ["Si", 0.6667, 0.1667, 0.1622], ["Si", 0.8333, 0.5, 0.1622], ["Si", 0.0, 0.8333, 0.1622], ["Si", 0.0, 0.3333, 0.1622], ["C", 1.0, 0.5, 0.1755], ["C", 0.1667, 0.8333, 0.1755], ["C", 0.0, 0.0, 0.1755], ["C", 0.1667, 0.3333, 0.1755], ["C", 0.3333, 0.6667, 0.1755], ["C", 0.3333, 0.1667, 0.1755], ["C", 0.5, 0.5, 0.1755], ["C", 0.6667, 0.8333, 0.1755], ["C", 0.5, 1.0, 0.1755], ["C", 0.6667, 0.3333, 0.1755], ["C", 0.8333, 0.6667, 0.1755], ["C", 0.8333, 0.1667, 0.1755], ["Si", 1.0, 0.5, 0.2162], ["Si", 0.1667, 0.8333, 0.2162], ["Si", 0.0, 0.0, 0.2162], ["Si", 0.1667, 0.3333, 0.2162], ["Si", 0.3333, 0.6667, 0.2162], ["Si", 0.3333, 0.1667, 0.2162], ["Si", 0.5, 0.5, 0.2162], ["Si", 0.6667, 0.8333, 0.2162], ["Si", 0.5, 1.0, 0.2162], ["Si", 0.6667, 0.3333, 0.2162], ["Si", 0.8333, 0.6667, 0.2162], ["Si", 0.8333, 0.1667, 0.2162], ["C", 0.1667, 0.6667, 0.2297], ["C", 0.3333, 0.0, 0.2297], ["C", 0.1667, 0.1667, 0.2297], ["C", 0.3333, 0.5, 0.2297], ["C", 0.5, 0.8333, 0.2297], ["C", 0.5, 0.3333, 0.2297], ["C", 0.6667, 0.6667, 0.2297], ["C", 0.8333, 0.0, 0.2297], ["C", 0.6667, 0.1667, 0.2297], ["C", 0.8333, 0.5, 0.2297], ["C", 0.0, 0.8333, 0.2297], ["C", 0.0, 0.3333, 0.2297], ["H", 0.1667, 0.6667, 0.2527], ["H", 0.3333, 0.0, 0.2527], ["H", 0.1667, 0.1667, 0.2527], ["H", 0.3333, 0.5, 0.2527], ["H", 0.5, 0.8333, 0.2527], ["H", 0.5, 0.3333, 0.2527], ["H", 0.6667, 0.6667, 0.2527], ["H", 0.8333, 0.0, 0.2527], ["H", 0.6667, 0.1667, 0.2527], ["H", 0.8333, 0.5, 0.2527], ["H", 0.0, 0.8333, 0.2527], ["H", 0.0, 0.3333, 0.2527], ["La", 0.6294, 0.6803, 0.9292], ["O", 0.418, 0.1972, 0.7464], ["O", 0.2488, 0.7729, 0.8497], ["O", 0.4104, 0.6324, 0.7804], ["La", 0.3157, 0.3427, 0.6611], ["O", 0.0711, 0.0042, 0.8471], ["La", 0.8806, 0.4962, 0.9299], ["O", 0.6554, 0.2388, 0.7883], ["O", 0.6678, 0.3374, 0.9625], ["La", 0.2915, 0.7919, 0.7937], ["O", 0.153, 0.296, 0.9656], ["O", 0.6028, 0.4075, 0.6789], ["O", 0.3412, 0.6858, 0.6257], ["O", 0.7121, 0.0986, 0.6717], ["O", 0.2827, 0.9992, 0.8078], ["O", 0.1305, 0.9466, 0.7477], ["La", 0.9468, 0.2826, 0.6506], ["La", 0.5898, 0.4061, 0.7275], ["O", 0.4944, 0.4969, 0.625], ["La", 0.4317, 0.64, 0.7285], ["O", 0.0906, 0.5488, 0.8025], ["O", 0.5907, 0.7786, 0.6891], ["O", 0.8457, 0.51, 0.7441], ["O", 0.2899, 0.5019, 0.843], ["Dy", 0.4417, 0.2251, 0.7949], ["O", 0.2333, 0.2401, 0.787], ["O", 0.0327, 0.1618, 0.682], ["O", 0.29, 0.1284, 0.6857], ["La", 0.8248, 0.4834, 0.7962], ["La", 0.8542, 0.9455, 0.8634], ["La", 0.5275, 0.1774, 0.6568], ["O", 0.1603, 0.334, 0.6239], ["O", 0.4932, 0.4939, 0.9632], ["O", 0.6432, 0.7148, 0.8531], ["O", 0.126, 0.5941, 0.906], ["O", 0.6678, 0.4413, 0.8978], ["La", 0.6504, 0.7178, 0.7959], ["Dy", 0.1643, 0.6793, 0.655], ["O", 0.5178, 0.0159, 0.6213], ["La", 0.2723, 0.0044, 0.8605], ["O", 0.8528, 0.6807, 0.6236], ["La", 0.9067, 0.7675, 0.7335], ["La", 0.0525, 0.9919, 0.7954], ["O", 0.3325, 0.1696, 0.6252], ["O", 0.2813, 0.7472, 0.7426], ["O", 0.1717, 0.96, 0.9101], ["La", 0.0883, 0.5204, 0.8557], ["O", 0.5832, 0.4709, 0.807], ["La", 0.0603, 0.5352, 0.7256], ["Dy", 0.2255, 0.4395, 0.7932], ["O", 0.9112, 0.0087, 0.7399], ["La", 0.6922, 0.6431, 0.6572], ["O", 0.0795, 0.7399, 0.6964], ["La", 0.2265, 0.4751, 0.9334], ["Dy", 0.6731, 0.2523, 0.8737], ["La", 0.041, 0.9646, 0.9442], ["La", 0.4883, 0.4566, 0.8582], ["Dy", 0.7172, 0.1047, 0.8146], ["O", 0.3322, 0.6706, 0.9643], ["O", 0.4973, 0.9976, 0.9639], ["O", 0.8827, 0.7366, 0.7888], ["O", 0.674, 0.8437, 0.965], ["O", 0.8429, 0.159, 0.9659], ["O", 0.0972, 0.4751, 0.6798], ["O", 0.4992, 0.7897, 0.9105], ["O", 0.8383, 0.6853, 0.9618], ["O", 0.6413, 0.6433, 0.7446], ["La", 0.4664, 0.277, 0.9307], ["O", 0.9888, 0.0227, 0.6224], ["O", 0.876, 0.8375, 0.6852], ["La", 0.3068, 0.9518, 0.7184], ["O", 0.2991, 0.1383, 0.9655], ["O", 0.6865, 0.3259, 0.6232], ["O", 0.8323, 0.2874, 0.9069], ["O", 0.4899, 0.0836, 0.903], ["O", 0.1587, 0.4081, 0.7478], ["La", 0.6976, 0.0503, 0.9293], ["O", 0.3906, 0.4289, 0.906], ["O", 0.162, 0.837, 0.6237], ["O", 0.0217, 0.4913, 0.9654], ["O", 0.8422, 0.9177, 0.9139], ["O", 0.4725, 0.2321, 0.8481], ["O", 0.8381, 0.9911, 0.8122], ["O", 0.0099, 0.5033, 0.624], ["O", 0.6708, 0.8259, 0.6236], ["Dy", 0.814, 0.9921, 0.6989], ["O", 0.8409, 0.3491, 0.8389], ["La", 0.1737, 0.201, 0.7318], ["La", 0.3132, 0.849, 0.9295], ["La", 0.4771, 0.801, 0.8602], ["O", 0.15, 0.8287, 0.9654], ["O", 0.5254, 0.8937, 0.8118], ["O", 0.6872, 0.0457, 0.8612], ["Dy", 0.5328, 0.8683, 0.6524], ["La", 0.0873, 0.9582, 0.6575], ["O", 0.3758, 0.4217, 0.7091], ["O", 0.3607, 0.8824, 0.6743]]}, "definitions": "The barrier for holes is the channel's valence edge less the insulator's, and that for electrons is the insulator's conduction edge less the channel's. By our own rule, the glass's valence edge passes over one filled level for every 20 anions, which in oxides usually puts it 0.2 to 0.7 eV under the highest, and with nitrogen can put it further. Its conduction edge passes over up to as many empty levels that are spread over fewer than ten atoms.", "notes_on_the_results": {"caveats": ["Half or more of this design's stacks partly crystallised, so its mean barriers aren't those of a wholly amorphous insulator."]}, "run_times": ["r²SCAN and HSE06 on the channel's crystal in our DFT code (8 atoms): 8 s on 16 vCPUs (Intel Xeon).", "melt, quench and vibrations of the glass with PET-MAD, 6 runs (90 atoms): 1,246 to 1,771 s each on 4 vCPUs (AMD EPYC).", "r²SCAN relaxation of the glass in our DFT code, 6 runs (90 atoms): 284 to 1,079 s each on 16 vCPUs (Intel Xeon).", "levels of the glass in our DFT code, once with HSE06 and twice with dielectric-dependent PBE0, 6 runs (90 atoms): 351 to 621 s each on 16 vCPUs (Intel Xeon).", "melt and quench of the insulator on the channel with PET-MAD, 10 runs (265 atoms): 593 to 5,757 s each on 16 vCPUs (AMD EPYC, Intel Xeon).", "r²SCAN relaxation of the stack in our DFT code, 10 runs (361 atoms): 213 to 1,081 s each on 16 vCPUs (Intel Xeon)."]}